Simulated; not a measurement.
{"formula": "Cs2WBr4F2", "space_group": "I4/mmm", "property": "relaxed structure and formation energy", "method": {"name": "r²SCAN+U+rVV10 (U = 3 eV on W)", "program": "dft", "known_error": "On oxides and halides with a U in our tests, it missed measured formation enthalpies by 0.03 eV per atom and volumes by 2% on average. Its competing phases and elements may have used any of our builds. Put on one zero, their energies agreed within 0.13 meV per atom in nine of ten, but about one magnetic run in fifty ended in another state."}, "notes": ["A learned potential took the relaxation's first steps, and DFT finished it. No distortion of lower symmetry was looked for, except any that an order of spins or orbitals brings, so the crystal may be unstable against one.", "The values with spin–orbit coupling rest on a further run, with no atom moved. All the others leave it out.", "The hull is built from a list of measured and predicted phases of these elements, in the same method. Most of those were relaxed by a learned potential and then loosely by DFT, which in a few left the potential's cell as it was.", "The energies of the metals with a U, and of O₂, F₂ and Cl₂, each have a shift that is fitted to measured formation enthalpies.", "In our tests on fluorides of Cr and Co, the method favoured the metal's higher valence by about 0.2 eV per metal atom, which bears on the energy above the hull.", "The formation energy is relative to bcc Cs, W's fitted energy, solid Br₂ and F₂'s fitted energy.", "Our list of phases has no other structure of this formula, so none was compared.", "The formation energy isn't corrected for spin–orbit coupling.", "In our tests on five chlorides and bromides, the gap in r²SCAN with a U was up to 1.5 eV too narrow. We have tested no fluoride, whose gap may be several eV too narrow."], "structure": {"cell": {"a": 7.732, "c": 9.679}, "sites": [["Cs", "4d", 0, 0.5, 0.25], ["W", "2a", 0, 0, 0], ["Br", "8h", 0.2377, 0.2377, 0], ["F", "4e", 0, 0, 0.192]], "relaxed_in": "r²SCAN+U+rVV10 (U = 3 eV on W)", "before_relaxation": {"source": "a calculated one, made by putting other elements into a structure from the Materials Project or the Crystallography Open Database and relaxing it with the learned potential PET-OMat", "space_group": "I4/mmm", "cell": {"a": 7.849, "c": 10.519}, "sites": [["Cs", "4d", 0, 0.5, 0.25], ["W", "2a", 0, 0, 0], ["Br", "8h", 0.2359, 0.2359, 0], ["F", "4e", 0, 0, 0.1881]]}}, "values": {"formation_energy_eV_per_atom": -1.838, "energy_above_hull_meV_per_atom": 67, "band_gap_eV": 2.2, "gap_is_direct": true, "least_direct_gap_eV": 2.2, "density_g_per_cm3": 4.63, "volume_Å3_per_atom": 32.15, "magnetic_order": "none", "band_gap_with_spin_orbit_eV": 2.12, "least_direct_gap_with_spin_orbit_eV": 2.16, "dimensions_of_bonding": 3, "is_polar": false, "nearest_neighbours_Å": {"W–F": 1.86, "W–Br": 2.6, "Cs–Br": 3.65}, "neighbours": {"Cs": "8 Br at 3.65 Å and 4 F at 3.91 Å [distorted CsBr₈F₄ cuboctahedron]", "W": "2 F at 1.86 Å (180° apart) and 4 Br at 2.60 Å [WF₂Br₄ octahedron]", "Br": "1 W at 2.60 Å and 4 Cs at 3.65 Å", "F": "1 W at 1.86 Å and 4 Cs at 3.91 Å"}, "lowest_mixture_of_other_formulas": [{"formula": "Cs2WBr6", "space_group": "Fm-3m", "share_of_atoms": 0.667, "formation_energy_eV_per_atom": -1.351, "structure_is_from": "the Materials Project"}, {"formula": "Cs2WF6", "space_group": "P-3m1", "share_of_atoms": 0.333, "formation_energy_eV_per_atom": -3.011, "structure_is_from": "our own calculations"}], "energy_above_that_mixture_meV_per_atom": 67}, "notes_on_the_results": {"notes": ["No moments survive from a start with parallel spins.", "Occupations of the d shells' natural orbitals, out of 1 for each spin, with U = 3 eV on W: W, 0.99, 0.36, 0.32, 0.19 × 2 in both spins.", "The band gap is direct, at the zone-boundary point k = (0.5, 0.5, 0). Here k is in the reciprocal axes of the conventional cell."]}, "run_times": {"relaxation_and_ground_state": ["r²SCAN+U+rVV10 single point (9 atoms, 3×3×3 k-mesh, spin-polarised): 40 s on 4 vCPUs (Intel Xeon).", "r²SCAN+U+rVV10 relaxation (9 atoms, 3×3×3 k-mesh, 5 steps): 16 s on 4 vCPUs (Intel Xeon).", "r²SCAN+U+rVV10 single point, 2 runs (9 atoms): 6 s (3×3×3 k-mesh) and 12 s (5×5×5 k-mesh) on 4 vCPUs (Intel Xeon).", "r²SCAN+U+rVV10 single point with band energies, 2 runs (9 atoms, 5×5×5 k-mesh): 9 s (bands at 4 k-points) and 22 s (bands at 38 k-points) on 4 vCPUs (Intel Xeon).", "r²SCAN+U+rVV10+SOC single point with band energies (9 atoms, 3×3×3 k-mesh, bands at 8 k-points): 9 s on 16 vCPUs (Intel Xeon).", "Together these used 9.4 vCPU-minutes."]}}